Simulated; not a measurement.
{"formula": "BaMn3(BO3)4", "space_group": "R32", "property": "magnetic ground state among collinear orders", "method": {"name": "r²SCAN+U (U = 1.7 eV on Mn)", "program": "dft", "known_error": "On oxides and halides with a U in our tests, it told rightly whether a magnet has a net moment or is an antiferromagnet in 158 of 184, missed measured ordered moments by 0.3 μB on average, and gave an order to 10 of 11 that really have none. Its competing phases and elements may have used any of our builds. Put on one zero, their energies agreed within 0.13 meV per atom in nine of ten, but about one magnetic run in fifty ended in another state."}, "notes": ["The moments are spins alone, and a site's is that within a sphere whose radius is about 0.4 of its atom's shortest bond.", "A label such as O1 counts that element's sites, in the structure's order.", "The polarisation is averaged over about 0.1 eV."], "caution": "Some of these results are doubtful; see the notes after them.", "values": {"magnetic_order": "ferromagnetic", "kind_of_order_is_decided_in_this_method": true, "net_moment_μB_per_formula_unit": 11.0, "magnetisation_T": 0.61, "site_moments_μB": {"Mn": 3.21, "O1": -0.06}, "spin_polarisation_at_fermi_level_percent": 100, "whole_band_gap_of_the_insulating_spin_eV": 3.88, "list_of_orders": [{"order": "parallel spins", "energy_meV_per_magnetic_atom": 0}, {"order": "spins opposed in none of the Mn–Mn pairs at 3.25 Å and 2/3 at 4.47 Å", "energy_meV_per_magnetic_atom": 15.2}, {"order": "spins opposed in 1/6 of the Mn–Mn pairs at 3.25 Å and 1/6 at 4.47 Å", "energy_meV_per_magnetic_atom": 22}, {"order": "spins opposed in 1/3 of the Mn–Mn pairs at 3.25 Å and all at 4.47 Å", "energy_meV_per_magnetic_atom": 36}, {"order": "spins opposed in all of the Mn–Mn pairs at 3.25 Å and 1/3 at 4.47 Å", "energy_meV_per_magnetic_atom": 115}]}, "structure": {"cell": {"a": 9.583, "c": 7.875}, "sites": [["Ba", "3a", 0, 0, 0], ["Mn", "9d", 0.5516, 0, 0], ["B", "3b", 0, 0, 0.5], ["B", "9e", 0.4411, 0, 0.5], ["O", "9e", 0.5884, 0, 0.5], ["O", "9e", 0.8556, 0, 0.5], ["O", "18f", 0.0273, 0.2207, 0.207]], "relaxed_in": "r²SCAN+U (U = 1.7 eV on Mn)", "starting_structure": "a calculated one from the Alexandria database"}, "ground_state": {"method": "r²SCAN+U", "program": "dft", "energy_above_hull_meV_per_atom": 94}, "notes_on_the_results": {"notes": ["By their coarse meshes of k-points, the list's energies can be several meV off.", "This is the lowest state found from ten collinear starts. The list's distances and energies, per Mn, are from rougher runs with fewer k-points, on the structure relaxed from parallel spins. With the two compared states relaxed and with the full k-points, the best other state (spins opposed in 1/3 of the pairs at 3.25 Å and all at 4.47 Å) lies 9.7 meV per Mn higher. The list leaves out further states, from +36 up.", "The best other state, which lay at +36 meV per Mn in the rougher runs, has relaxed into a structure that differs from the ground state's by a strain of up to 0.7% and shifts of up to 0.14 Å. A start with parallel spins that is relaxed from there reaches no clearly lower form.", "The electrons with a U may settle in several states, and this is the lowest that a search found in this cell.", "It is a half-metal, with its gap in the minority spin.", "The crystal comes out as a metal with its U, which suits insulators: a U favours moments, and an order of charges or orbitals that would open a gap can be missed."]}}